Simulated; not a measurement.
{"material": "amorphous Al₆₅Si₁₃Hf₁₂Sr₁₀ oxide", "nominal_atomic_percent": {"Al": 25.24, "Hf": 4.66, "O": 61.17, "Si": 5.05, "Sr": 3.88}, "how_its_cells_were_made": "The learned potential PET-MAD-S 1.6 cooled 6 melts of about 103 atoms (starting temperature 3200 to 3800 K) at 69 to 83 K/ps, with its pressure corrected to DFT's, to 45% of their starting temperature, and then to 300 K in a few ps. VASP, in r²SCAN+rVV10 without spin, then relaxed each glass's atoms and volume at 0 K. Springs kept the hot anions from pairing. So fast a quench leaves more disorder than a real glass has, and the composition may really crystallise or unmix.", "cells": 6, "density": {"method": "The volume that VASP's r²SCAN+rVV10 gave after the learned potential's quench.", "known_error": "It was 4% from the measured density (root mean square) in 45 oxide glasses and dense films.", "g_per_cm3": 4.03}, "thermal_conductivity": {"method": "Calculated by the harmonic theory of Allen and Feldman, in r²SCAN+rVV10 without spin, by our plane-wave PAW DFT code. That relaxed each cell's atoms again at its volume, to 0.003 eV/Å, and found its force constants by perturbation theory, at 500 eV and Γ. They were interpolated to 4×4×4 wavevectors, with the long-ranged forces of the Born charges. A mode's diffusivity sums its couplings to the others by the heat flux, and we gave that sum's delta function a Gaussian's standard deviation of 1.3 to 1.4 meV, which is four spacings of the lower half of the modes. The modes have Bose–Einstein statistics, and the structure is frozen at every temperature. Anharmonicity, the long free paths of sound waves, any electrons' heat and a film's interfaces are left out.", "known_error": "It usually reads low, and it failed its check on films. For about 55 bulk oxide glasses at room temperature, it gave a median 0.8 of the measured value, and 0.65 to 1.1 for eight in ten. About a quarter of those were measured as diffusivities, which we multiplied by our own heat capacities. For 19 oxide and nitride films the median was 0.8 too, but that range was 0.5 to 1.6, and it predicted the changes between one laboratory's films no better than assuming none. In–Zn and In–Ga–Zn oxides read 0.45 to 0.75, and no oxide of Hf or Zr could be checked. Other temperatures are nearly unchecked, and the cold values can be much lower still, as Si₃N₄'s was at 100 K.", "numerical_tests": "In tests on three to fourteen oxide cells each, other k-points, a higher cutoff or HSE06 moved the value at 300 K by under 2%. Twice the atoms moved Al₂O₃'s by 2%, and SiO₂'s by −1 ± 8%. VASP's force constants, with our own sum, agreed within 3% in two cells.", "cautions": ["Some of these results are doubtful; see the notes after them."], "at_300_k_w_per_m_k": 0.957, "its_standard_error_over_the_cells": 0.01, "by_cell_at_300_k_w_per_m_k": {"1": 0.966, "2": 0.919, "3": 0.936, "4": 0.964, "5": 0.974, "6": 0.986}, "thermal_diffusivity_at_300_k_mm2_per_s": 0.425, "by_temperature_w_per_m_k": {"100 K": 0.416, "150 K": 0.616, "200 K": 0.766, "250 K": 0.876, "300 K": 0.957, "400 K": 1.06, "500 K": 1.13, "600 K": 1.16}, "notes_on_the_results": {"cautions": ["In cell 3, some interpolated modes away from Γ are imaginary, and are left out.", "In cell 3, halving or doubling the Gaussian changes the value at 100 K by 12%."]}}, "minimum_thermal_conductivity": {"method": "Cahill and Pohl's formula, for comparison, with the speeds of sound from Voigt's averages of VASP's r²SCAN+rVV10 elastic constants. For those a learned potential proposed how the ions follow a strain.", "known_error": "For about 75 oxides and nitrides, the value at 300 K was a median 1.0 times the measured one, and 0.7 to 1.6 for eight in ten. Such cells' Young's moduli average about a fifth under the measured ones, so the speeds are probably a tenth low.", "longitudinal_and_transverse_speeds_km_per_s": [6.24, 3.39], "at_300_k_w_per_m_k": 1.1, "at_high_temperature_w_per_m_k": 1.4}, "thermodynamics": {"method": "Our harmonic sums over the same r²SCAN+rVV10 modes of our DFT code, at constant volume.", "known_error": "They weren't checked against measurements. They leave out anharmonicity, expansion, the glass transition and the configurational entropy.", "heat_capacity_j_per_g_k": {"100 K": 0.197, "150 K": 0.314, "200 K": 0.414, "250 K": 0.495, "300 K": 0.559, "400 K": 0.648, "500 K": 0.703, "600 K": 0.738}, "vibrational_entropy_at_300_k_j_per_k_and_mole_of_atoms": 15.7, "zero_point_energy_mev_per_atom": 86.3}, "vibrations": {"method": "Our sums over the same harmonic r²SCAN+rVV10 modes and Allen–Feldman diffusivities of our DFT code, with the cells pooled. A participation ratio is 1 where all atoms share a mode's energy equally.", "known_error": "They weren't checked against measurements. In four cells of various glasses, VASP's wavenumbers agreed within about 5 cm⁻¹ (root mean square). So small a cell describes the lowest band poorly, and overstates a localised mode's participation ratio.", "columns": ["per cent of the modes", "their mean diffusivity in mm²/s", "per cent of the conductivity at 300 K", "their mean participation ratio at Γ", "per cent of the infrared intensity at Γ, by the Born charges of every cell"], "by_wavenumber_per_cm": {"0 to 100": [5.9, 0.654, 13.5, 0.15, 0.8], "100 to 200": [13.5, 0.511, 23.2, 0.35, 2.8], "200 to 300": [14.3, 0.48, 21.4, 0.46, 5.9], "300 to 400": [13.7, 0.433, 16.7, 0.45, 9.1], "400 to 500": [11.5, 0.365, 10.2, 0.41, 11.1], "500 to 600": [9.9, 0.301, 6.1, 0.35, 11.8], "600 to 700": [9.3, 0.269, 4.2, 0.32, 15.3], "700 to 800": [8.1, 0.241, 2.6, 0.24, 16.6], "800 to 900": [5.5, 0.207, 1.2, 0.15, 9.9], "900 to 1000": [4.7, 0.148, 0.6, 0.1, 9.0], "1000 to 1100": [3.1, 0.146, 0.3, 0.07, 6.2], "1100 to 1200": [0.5, 0.101, 0.0, 0.04, 1.4], "1200 to 1300": [0.1, 0.017, 0.0, 0.02, 0.2]}}, "dielectric_response": {"method": "Perturbation theory in r²SCAN+rVV10 by our DFT code, on a shifted 2×2×2 mesh, with the ions' part from the harmonic modes at Γ. One soft mode can dominate that part in a cell, so these are medians over every cell.", "known_error": "These weren't themselves checked against measurements. In 356 oxide cells both constants were a median 2% above those of a method in VASP, whose static constant erred by about 25% against measured oxides. That one was 1.6 to 1.8 times too high for five of nine films with much La or Zr, and only 0.4 to 0.6 of the four highest measured constants, those of Nb₂O₅, SrTa₂O₆, LaLuO₃ and a bismuth borate.", "electronic_dielectric_constant": 2.89, "static_dielectric_constant": 9.88, "mean_born_charges_e": {"Al": 2.75, "Hf": 4.43, "O": -1.89, "Si": 3.21, "Sr": 2.49}}, "run_times": ["r²SCAN+rVV10 relaxation, perturbation theory with a field and Allen–Feldman sums in our DFT code, 6 runs (103 atoms): 422 to 471 s each on 16 vCPUs (AMD EPYC)."]}